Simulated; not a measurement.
{"step": "Pt(Cp)* → Pt(cyclo[CCHCHCHCH])* + H*", "abbreviations": {"Cp": "cyclopentadienyl, C5H5"}, "face": "Pt(111)", "about": "Part of a network of reactions for the thermal atomic layer deposition of Pt on itself. The slab was cut from the crystal at rev-vdW-DF2's lattice (a = 3.954 Å), and is 6.8 Å thick, with its lowest 50% of atoms held. In rev-vdW-DF2's tests of this slab with Cl, CO and an adatom, a finer k-mesh than the energies' moved an energy of adsorption by up to 0.02 eV (1.5%), a wider cell (where the site was the same) by 0.03 eV (1.7%), and more held layers by 0.04 eV (2.7%), where the percentages are of those energies' mean size.", "method": "Plane-wave PAW DFT in our DFT code. rev-vdW-DF2 made the structures and vibrations, from starts that learned potentials proposed, and r²SCAN+rVV10, optB88-vdW and RPBE are single points on those structures. optB88-vdW is close kin to rev-vdW-DF2, so their agreement shows little, and RPBE has no dispersion, so it binds large fragments too weakly. A star marks what is adsorbed. Each fragment is alone in its cell on a clean face, where a film that grows is crowded and rough. Energies are electronic, with no zero-point energy unless they say so. The slab is Pt76, with its lowest 38 atoms held, in a cell of 1.29 nm² by 25 Å, with a dipole correction. Its k-mesh is 2×2 shifted for structures and 3×3 shifted for energies, which are extrapolated from a Gaussian smearing of 0.2 eV. Each energy had a search for lower electronic states. rev-vdW-DF2's also tested for a magnet, and the other methods have spin only where it found one. Wavenumbers are with the slab held still, so by the reduced mass the stretch of a bond to one of its atoms is too low, by up to about half where that atom is much the lighter. Reactants and products are each at their lowest found, and apart, from runs that aren't among those timed here. Atoms count as bonded within 1.22 times the sum of their covalent radii plus 0.1 Å, and hollows of different stacking aren't told apart.", "search": "The learned potential PET-MAD began 18 scans and 40 guesses with the bonds half made, and refined the lowest, which it also tried at 24 other places. Another learned potential climbed from 32 copies of the lowest tops. DFT tried 3 of the lowest paths, and a lower one may exist. Moves between sites and conformers are taken to be faster than the step. One calculator jumped between all these structures, which is the likely cause of any warning on its trajectory's energy.", "known_errors": ["Against 15 barriers of small molecules on Ru, Rh, Ir and NiAl, derived from measurements (three are those of functionals that match molecular beams, one of them RPBE), the mean absolute error was 0.41 eV (46% of the mean size) in rev-vdW-DF2, 0.50 (55%) in r²SCAN+rVV10, 0.35 (39%) in optB88-vdW and 0.16 (18%) in RPBE. On average rev-vdW-DF2 put the 7 from the gas 0.56 eV (77%) too low, the 5 splittings on the surface 0.29 eV (31%) too low and the 3 recombinations 0.28 eV (22%) too high. In rev-vdW-DF2, 29 differences between them of over 0.2 eV (0.87 on average) were 58% off, and 86% had the right sign. So rev-vdW-DF2 missed our pass mark (0.2 eV and 25%, with differences under 50% off and 85% right in sign). RPBE met it. Trends between faces are barely tested. No measured case had a halogen, a precursor or a large ligand, or was on Mo or a silicide.", "In all 26 whole reactions that were checked against tabulated enthalpies (of metal halides, carbonyls and RuO₄), all four methods put the way from the gaseous precursor to the film too far uphill, by a mean 1.6 to 1.9 eV a molecule (47% to 57% of the mean size). Their spread doesn't show this error, and how it's shared among the steps is unknown.", "A random 162 steps were searched again on PET-MAD alone, about three times as hard and from another seed. In rev-vdW-DF2 its top was over 0.1 eV lower (about 14% of a typical barrier) in 24, and that much higher in 11. Only 10 of the lower ones were converged saddles that lead to the products, and those were at most 0.5 eV lower.", "As a test of the program alone, VASP made r²SCAN+rVV10 single points on the same structures for 1099 steps of smaller fragments without spin. Its barriers differed from our DFT code's by a mean 0.004 eV (0.6% of their mean size), and by at most 0.03."], "outcome": "The top is a saddle that was converged on DFT's forces, with a negative curvature along its mode. DFT relaxations from its two sides gave the structures before and after it. Those could stop at 0.05 eV/Å, so either may be a shelf and no true minimum.", "top_above_the_reactants_eV": {"rev-vdW-DF2": 0.63, "r²SCAN+rVV10": 0.48, "optB88-vdW": 0.77, "RPBE": 1.44, "range": "0.96 eV, 116% of their mean size (0.29 eV without RPBE)"}, "reaction_energy_eV": {"rev-vdW-DF2": 0.18, "r²SCAN+rVV10": -0.05, "optB88-vdW": 0.34, "RPBE": 1.04, "range": "1.09 eV, 271% of their mean size (0.39 eV without RPBE)", "signs": "differ"}, "rates": {"about": "By transition-state theory, at kT/h over the highest in free energy of the top and the two sides, with no tunnelling, diffusion or count of equivalent paths. Where two fragments meet, a constant is per site, and is to be multiplied by both coverages. The adsorbate's atoms vibrate harmonically on a rigid slab, with imaginary modes and those under 50 cm⁻¹ raised to that, which understates the entropy of what is loosely bound.", "°C": [200, 300, 400], "forward": {"rev-vdW-DF2_zero_point_change_to_the_top_eV": -0.18, "rev-vdW-DF2_prefactor_over_the_top_at_300_°C_per_s": "3.6e+11", "log10_rate_constant_per_s": {"rev-vdW-DF2": [6.8, 7.6, 8.2], "r²SCAN+rVV10": [8.3, 8.9, 9.3], "optB88-vdW": [5.3, 6.4, 7.2], "RPBE": [-1.9, 0.5, 2.1], "range": [10.2, 8.4, 7.2], "range_without_RPBE": [3.0, 2.5, 2.1]}}, "backward": {"rev-vdW-DF2_zero_point_change_to_the_top_eV": 0.0, "rev-vdW-DF2_prefactor_over_the_top_at_300_°C_per_s": "8.6e+12", "log10_rate_constant_per_s": {"rev-vdW-DF2": [8.1, 9.0, 9.6], "r²SCAN+rVV10": [7.1, 8.2, 8.9], "optB88-vdW": [8.3, 9.2, 9.7], "RPBE": [8.6, 9.4, 9.9], "range": [1.5, 1.2, 1.0], "range_without_RPBE": [1.2, 1.0, 0.8]}}}, "in_rev-vdW-DF2": {"apart": {"Pt(Cp)*": "Pt to 3 Pt", "Pt(cyclo[CCHCHCHCH])*": "Pt to 3 Pt; C to 1 Pt (×5)", "H*": "H to 3 Pt"}, "along_the_path": {"before": {"eV_against_the_top_on_the_structures_mesh": -0.48, "parting_C10–H11_Å": 1.12, "bonded": "Pt to 3 Pt; C to 1 Pt (×4)"}, "top": {"eV_against_the_top_on_the_structures_mesh": 0.0, "parting_C10–H11_Å": 1.58, "bonded": "Pt to 3 Pt; C to 1 Pt (×4)"}, "after": {"eV_against_the_top_on_the_structures_mesh": -0.44, "parting_C10–H11_Å": 2.61, "bonded": "Pt to 3 Pt; C to 1 Pt (×5)"}}, "at_the_top": {"bonds_to_the_slab_Å": {"Pt1–Pt(s)": [2.61, 2.64, 2.81], "C2–Pt(s)": [2.13], "C4–Pt(s)": [2.14], "C6–Pt(s)": [2.2], "C8–Pt(s)": [2.22]}, "own_bonds_Å": {"C2–C4": 1.51, "C4–C6": 1.49, "C6–C8": 1.44, "Pt1–C10": 2.0, "C2–C10": 1.46, "C8–C10": 1.48, "Pt1–H11": 1.65}, "bader_charge_e": 0.13, "bader_charges_e": {"Pt1": 0.05, "C2": -0.05, "C4": -0.04, "C6": -0.05, "C8": -0.05, "C10": -0.07}, "work_function_eV": {"clean": 5.95, "with_it": 5.02}, "d_band_centre_of_the_bonded_atoms_when_clean_eV": -2.18, "largest_move_of_a_slab_atom_Å": 0.2, "wavenumbers_cm-1": "803i 61 80 120 149 224 274 304 380 391 475 584 615 748 793 824 841 879 899 914 951 993 1035 1138 1207 1237 1309 1319 1820 3012 3075 3095 3113", "structure_Å": "Pt1 0.00 0.00 2.03; C2 1.79 -2.57 2.11; H3 2.69 -2.14 2.54; C4 1.59 -4.07 2.11; H5 2.23 -4.66 2.78; C6 0.13 -4.27 2.20; H7 -0.32 -5.19 2.57; C8 -0.53 -2.99 2.22; H9 -1.55 -2.82 2.56; C10 0.49 -1.92 2.23; H11 0.37 -0.86 3.39; Pt(s) -0.98 -1.05 -0.15; Pt(s) -1.14 1.74 0.14; Pt(s) 1.50 0.70 -0.02; Pt(s) 1.79 -2.09 0.03; Pt(s) 2.07 -4.87 0.18; Pt(s) -0.60 -3.84 0.17"}}, "doubts": ["Some of these results are doubtful; see the notes after them."], "notes_on_the_results": {"doubts": ["Pt(cyclo[CCHCHCHCH])* has a ring that lies on the slab, and holds its Pt by only one carbon, so it's well on the way to splitting."]}, "run_times": ["a search for a fragment's poses with the learned potential PET-MAD (87 atoms): 696 s on 16 vCPUs (Intel Xeon).", "a search for a step's saddles with the learned potential PET-MAD (87 atoms): 648 s on 16 vCPUs (AMD EPYC).", "rev-vdW-DF2 search for a saddle and its ends in our DFT code, with the learned potential PET-MAD choosing the steps (87 atoms): 2,477 s on 16 vCPUs (Intel Xeon).", "rev-vdW-DF2 relaxation of a slab in our DFT code (76 atoms): 85 s on 16 vCPUs (Intel Xeon).", "rev-vdW-DF2 single point on a slab in our DFT code, with a search for lower electronic states, 3 runs (76 to 87 atoms): 26 to 680 s each on 16 vCPUs (AMD EPYC, Intel Xeon).", "r²SCAN+rVV10 single point on a slab in our DFT code, with a search for lower electronic states, 2 runs (76 to 87 atoms): 201 to 560 s each on 16 vCPUs (AMD EPYC, Intel Xeon).", "optB88-vdW single point on a slab in our DFT code, with a search for lower electronic states, 2 runs (76 to 87 atoms): 106 to 230 s each on 16 vCPUs (AMD EPYC).", "RPBE single point on a slab in our DFT code, with a search for lower electronic states, 2 runs (76 to 87 atoms): 88 to 131 s each on 16 vCPUs (Intel Xeon).", "searches for saddles and their ends with a learned potential, and not DFT (87 atoms): 12 s on one shared H100.", "rev-vdW-DF2 force constants of an adsorbate by finite differences in our DFT code, 2 runs (87 atoms): 1,200 to 1,244 s each on 16 vCPUs (AMD EPYC, Intel Xeon)."]}